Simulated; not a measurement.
{"formula": "C22H18F4I2N2S2", "space_group": "P-1", "property": "orbital make-up of the electronic states", "method": {"name": "r²SCAN+rVV10, with Löwdin's projections of the states", "program": "our DFT code", "known_error": "In our tests on 61 crystals, our DFT code and VASP agreed within 0.05 eV on a centre and 1 point on a share nine times in ten, but another choice of orbitals often changes a share by 10 to 60% of itself, and typically moves a centre by 0.1 eV, or by 0.3 for an early metal's d and 0.7 for a metal's p."}, "notes": ["Our DFT code projects the states on free atoms' orbitals, made orthogonal by Löwdin's method, and our own script averages over energy, so counts and shares are approximate.", "A shell's centre is the mean energy of the middle 80% of its filled states, over all its element's atoms, and its marks are the means around their 10% and 90% points. Its count includes its share of the bonds, so a formally empty shell has one too.", "Energies are from the valence-band top, and states are counted down to −12 eV. A shell may have gaps between its marks, so its centre is a mean and needn't be a level. Weight in a distant band can pull a mark far out, and the centre too.", "The shares of the highest filled and the lowest empty state are means over any states that are degenerate with them. Those within 0.3 eV can differ, since a flatter band nearby can outweigh that state.", "The rest of the states lies in shells that aren't named, such as most elements' outer s, or in no orbital, as between the atoms.", "These states are calculated without spin–orbit coupling, which would split I 5p.", "The remaining notes are on the crystal's structure and ground state.", "In a crystal of molecules, the gap in r²SCAN+rVV10 was typically 35 to 45% narrower than by G₀W₀ in our tests."], "caution": "Some of these results are doubtful; see the notes after them.", "structure": {"cell": {"a": 8.031, "b": 8.425, "c": 9.251, "alpha": 100.07, "beta": 92.2, "gamma": 111.11}, "sites": [["C", "2i", 0.0346, 0.4202, 0.207], ["C", "2i", 0.1359, 0.8308, 0.5999], ["C", "2i", 0.1454, 0.6024, 0.7396], ["C", "2i", 0.225, 0.7191, 0.6475], ["C", "2i", 0.2421, 0.5074, 0.7846], ["C", "2i", 0.3441, 0.974, 0.072], ["C", "2i", 0.3943, 0.7373, 0.6029], ["C", "2i", 0.4079, 0.5218, 0.737], ["C", "2i", 0.4139, 0.1157, 0.005], ["C", "2i", 0.4321, 0.8588, 0.0653], ["C", "2i", 0.4841, 0.6372, 0.6455], ["H", "2i", 0.0467, 0.4737, 0.1072], ["H", "2i", 0.0567, 0.2982, 0.1832], ["H", "2i", 0.0817, 0.3785, 0.5035], ["H", "2i", 0.0914, 0.1769, 0.5131], ["H", "2i", 0.1449, 0.5124, 0.2882], ["H", "2i", 0.1856, 0.4205, 0.859], ["H", "2i", 0.4547, 0.831, 0.5348], ["H", "2i", 0.3854, 0.3483, 0.3905], ["H", "2i", 0.4784, 0.4457, 0.774], ["N", "2i", 0.0268, 0.2476, 0.472], ["S", "2i", 0.2408, 0.0477, 0.6408], ["I", "2i", 0.1169, 0.9392, 0.1834], ["F", "2i", 0.334, 0.2301, 0.0064], ["F", "2i", 0.3698, 0.72, 0.1276]], "relaxed_in": "r²SCAN+rVV10", "starting_structure": "a measured one from the Crystallography Open Database"}, "values": {"filled_shells": {"C 2p": {"electrons_per_atom": 2.7, "centre_eV": -5.08, "lower_mark_eV": -9.7, "upper_mark_eV": -1.2}, "H 1s": {"electrons_per_atom": 0.6, "centre_eV": -5.87, "lower_mark_eV": -9.8, "upper_mark_eV": -3.1}, "N 2p": {"electrons_per_atom": 3.9, "centre_eV": -6.53, "lower_mark_eV": -10.1, "upper_mark_eV": -1.3}, "S 3p": {"electrons_per_atom": 4.3, "centre_eV": -1.46, "lower_mark_eV": -5.0, "upper_mark_eV": -0.1}, "I 5p": {"electrons_per_atom": 4.8, "centre_eV": -1.88, "lower_mark_eV": -4.9, "upper_mark_eV": -0.5}, "F 2p": {"electrons_per_atom": 5.2, "centre_eV": -6.46, "lower_mark_eV": -9.6, "upper_mark_eV": -3.7}}, "shares_within_0.3_eV_of_the_valence_band_top_percent": {"S 3p": 60, "C 2p": 19, "I 5p": 14, "N 2p": 2, "F 2p": 2, "H 1s": 1, "the rest": 2}, "shares_within_0.3_eV_of_the_conduction_band_bottom_percent": {"C 2p": 57, "N 2p": 13, "S 3p": 11, "I 5p": 5, "H 1s": 1, "F 2p": 1, "the rest": 11}, "shares_of_the_highest_filled_state_percent": {"S 3p": 34, "I 5p": 34, "C 2p": 25, "F 2p": 4, "N 2p": 2, "the rest": 1}, "shares_of_the_lowest_empty_state_percent": {"C 2p": 60, "S 3p": 12, "N 2p": 12, "I 5p": 5, "H 1s": 1, "F 2p": 1, "the rest": 10}}, "ground_state": {"method": "r²SCAN+rVV10", "program": "our DFT code", "energy_above_hull_meV_per_atom": 266, "magnetic_order": "none"}, "notes_on_the_results": {"notes": ["What a shell has below the lowest energy that is counted, as in the 2s bands of N, O and F, is left out, so its count can be short. That limit may run through a band here, so the marks and centres of N 2p may depend on it.", "The remaining notes are on the crystal's structure and ground state.", "Its volume ends 8% smaller than in the measured structure from which it began. The calculation leaves out thermal and zero-point expansion."]}, "run_times": {"this_property": ["Our DFT code, r²SCAN+rVV10 single point with density of states (50 atoms, 48 k-points, 384-point k-mesh for the density of states): 1.8 min on 16 vCPUs (AMD EPYC)."]}}